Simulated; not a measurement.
{"formula": "Ba2LaAlSe5", "space_group": "Cmc2_1", "property": "refractive index and optical absorption", "method": {"name": "r²SCAN+rVV10 by independent particles, moved to HSE06's gap, without excitons, local fields, phonons or spin–orbit coupling", "program": "dft", "known_error": "In our tests on 54 crystals with direct gaps over 1.2 eV, it missed the refractive index measured below the gap by 3% on average, while Abbe numbers were about a quarter too high, and absorption near the edge was often only half the measured."}, "notes": ["r²SCAN+rVV10 misplaces the f levels of La, so the transitions from or to them are unreliable.", "The onsets share the error of HSE06's gap. In our tests on 150 semiconductors to which it gave 1 to 4 eV, HSE06 missed the measured gap by 0.3 eV on average, and was up to about 1 eV too narrow in ionic ones.", "The remaining notes are on the crystal's structure and ground state.", "The gap in r²SCAN+rVV10 is typically 20 to 30% too narrow, by our tests."], "caution": "Some of these results are doubtful; see the notes after them.", "values": {"refractive_index_at_long_wavelengths": 2.37, "electronic_permittivity": 5.61, "refractive_index_at_589_nm": 2.52, "refractive_index_at_589_nm_by_polarisation": {"along a": 2.55, "along b": 2.51, "along c": 2.51}, "birefringence_at_long_wavelengths": 0.043, "birefringence_at_589_nm": 0.048, "abbe_number": null, "onset_of_direct_absorption_at_1_per_μm_eV": 2.7, "onset_above_band_gap_eV": 0.26, "onset_of_direct_absorption_at_10_per_μm_eV": 3.81, "direct_absorption_at_589_nm_per_μm": 0, "efficiency_of_an_ideal_solar_cell_0.5_μm_thick_by_direct_absorption_percent": 9.3}, "structure": {"cell": {"a": 4.285, "b": 18.887, "c": 13.505}, "sites": [["Ba", "4a", 0, 0.117, 0], ["Ba", "4a", 0, 0.1254, 0.3498], ["La", "4a", 0, 0.1996, 0.654], ["Al", "4a", 0, 0.4462, 0.2682], ["Se", "4a", 0, 0.0327, 0.6739], ["Se", "4a", 0, 0.2972, 0.0055], ["Se", "4a", 0, 0.3218, 0.3133], ["Se", "4a", 0, 0.3515, 0.6737], ["Se", "4a", 0, 0.4953, 0.9201]], "relaxed_in": "r²SCAN+rVV10", "starting_structure": "a calculated one from the Alexandria database"}, "ground_state": {"method": "r²SCAN+rVV10", "program": "dft", "energy_above_hull_meV_per_atom": 26, "magnetic_order": "none"}, "notes_on_the_results": {"notes": ["Every transition is moved up by 0.41 eV, which makes the least direct gap 2.44 eV, as in HSE06. That is also its band gap.", "The transition across r²SCAN+rVV10's least direct gap, at Γ, is weak: its Kane energy 2|p|²/m is 0.72 eV, as a mean over polarisations (0.00 along a, 2.2 along b and 0.00 along c). The first transition at that point whose mean Kane energy is 1 eV or more lies 0.31 eV higher.", "Some polarisation reaches 1 per μm at 2.50 eV, and at 2.85 eV all of them do, a spread of 0.34 eV. By axis, it is first reached at 2.85 eV along a, 2.50 eV along b and 2.74 eV along c.", "Up to 9 eV, the mean ε₂, smoothed by 0.1 eV, has a peak of 9.7 at 6.4 eV.", "The mean index rises by 0.1520 from 656 to 486 nm, for an Abbe number of 10.0, which doesn't count, since the crystal absorbs at or near those wavelengths.", "Sunlight (AM1.5G) offers 6.9 mA/cm² above the band gap of 2.44 eV, of which a film 500 nm thick on a mirror, with no reflection at its front, absorbs 4.7. With only the radiative loss of a perfect absorber with that gap, a film's efficiency would be 9.3%.", "Spin–orbit coupling, which is left out, narrows the band gap by 0.08 eV, and may move the onsets by as much."]}, "run_times": {"this_property": ["HSE06 single point with band energies (18 atoms, 20 k-points, bands at 3 k-points): 30 s on 32 vCPUs (AMD EPYC).", "r²SCAN+rVV10 single point with independent-particle optics (18 atoms, 40 k-points, 20-point k-mesh for the optics, 254 bands, k·p interpolation between the k-points): 3.5 min on 4 vCPUs (AMD EPYC).", "r²SCAN+rVV10 single point with independent-particle optics (18 atoms, 40 k-points, 1 k-point for the optics, 79 empty bands): 1.7 min on 4 vCPUs (AMD EPYC).", "Together these used 37 vCPU-minutes."]}}